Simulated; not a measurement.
{"series": "A radical breaks one of a surface atom's bonds (the etchant: H; the surface: Si₀.₅Ge₀.₅(100)-(2×1), with one F on each dimer atom; the site: 5; the atom's end groups: F; the atom's bonds to the solid: 3; the atom that the radical attacks: the reacting one; the kind of bond: one to the solid)", "what_changes": "the bond", "about": "These values are gathered from the members' own records, and the series may have further members that aren't given here. A pair of members is compared in the methods that have both. The methods disagree on it if two put it in opposite orders, each by more than any stated margin, and it's otherwise too close to tell if one is within that margin. Signs are counted likewise. A percentage is null where the mean size is within the margin. Agreement between methods doesn't show that they're right.", "quantities": [{"quantity": "the largest rise on the whole way from the reactants to the products, any desorption included, in eV", "methods_and_checks": [{"for": ["to *Ge (a back bond)", "to *Si (a back bond)"], "about": "Plane-wave PAW DFT on slabs in VASP 6.6.1, with no zero-point terms. A learned potential proposed the structures, r²SCAN+rVV10 converged them, and any other method is a single point on those. For five abstractions of H from silanes and germane by H or Br atoms in the gas, whose measured activation energies are 0.03 to 0.22 eV, r²SCAN+rVV10 and HSE06-D3(BJ) gave no barrier, and CCSD(T) on r²SCAN+rVV10's paths was 67% too low, so all missed our mark. The highest step of one atom's removal didn't predict the measured activation energies of eight whole etches of Si and SiO₂, and missed our mark. Three of those, all by halogens or their atoms, had a stage for which no path to a stable product was found, and the other five were off by 0.8 eV on average (about 80%). These checks, and any counts of repeated searches, are from calculations in our DFT code, another code. The quickest 26 of 28 steps that were searched afresh in both codes had the same sort of outcome, though in one a search found only a part of the path. Their r²SCAN+rVV10 barriers and other energies differed by a mean 0.018 eV (under 2%), and by at most 0.05 eV but for two reaction energies (0.13 and 0.28 eV), whose searches probably found different products. The other 2 weren't compared. RPBE has no dispersion term, so can put a state that dispersion binds, as it does a large adsorbed molecule, far too high. The methods' agreement is therefore also counted without it. A value “on a cluster” is a hybrid's on the slab, corrected to the named method on a cluster that is cut from it, and so isn't independent of that hybrid's."}, {"for": ["to *SiF (a dimer bond)"], "about": "Plane-wave PAW DFT on slabs in VASP 6.6.1, with no zero-point terms. A learned potential proposed the structures, r²SCAN+rVV10 converged them, and any other method is a single point on those. For five abstractions of H from silanes and germane by H or Br atoms in the gas, whose measured activation energies are 0.03 to 0.22 eV, r²SCAN+rVV10 and HSE06-D3(BJ) gave no barrier, and CCSD(T) on r²SCAN+rVV10's paths was 67% too low, so all missed our mark. The highest step of one atom's removal didn't predict the measured activation energies of eight whole etches of Si and SiO₂, and missed our mark. Three of those, all by halogens or their atoms, had a stage for which no path to a stable product was found, and the other five were off by 0.8 eV on average (about 80%). These checks, and any counts of repeated searches, are from calculations in our DFT code, another code. The quickest 26 of 28 steps that were searched afresh in both codes had the same sort of outcome, though in one a search found only a part of the path. Their r²SCAN+rVV10 barriers and other energies differed by a mean 0.018 eV (under 2%), and by at most 0.05 eV but for two reaction energies (0.13 and 0.28 eV), whose searches probably found different products. The other 2 weren't compared. RPBE has no dispersion term, so can put a state that dispersion binds, as it does a large adsorbed molecule, far too high. The methods' agreement is therefore also counted without it."}], "members": [{"member": "to *Ge (a back bond)", "note": "No saddle was found. Its own record lists a doubt. A search for the etchant's first reaction there has a record of its own. Its path was found by leading the etchant in along one line, and a free one may react elsewhere first.", "r²SCAN+rVV10": 0.0}, {"member": "to *Si (a back bond)", "note": "No saddle was found. Its own record lists a doubt. A search for the etchant's first reaction there has a record of its own. Its path was found by leading the etchant in along one line, and a free one may react elsewhere first.", "r²SCAN+rVV10": 0.0}, {"member": "to *SiF (a dimer bond)", "note": "No path was found."}]}, {"quantity": "the reaction energy, in eV", "methods_and_checks": [{"for": ["to *Ge (a back bond)", "to *Si (a back bond)"], "about": "Plane-wave PAW DFT on slabs in VASP 6.6.1, with no zero-point terms. A learned potential proposed the structures, r²SCAN+rVV10 converged them, and any other method is a single point on those. For five abstractions of H from silanes and germane by H or Br atoms in the gas, whose measured activation energies are 0.03 to 0.22 eV, r²SCAN+rVV10 and HSE06-D3(BJ) gave no barrier, and CCSD(T) on r²SCAN+rVV10's paths was 67% too low, so all missed our mark. The highest step of one atom's removal didn't predict the measured activation energies of eight whole etches of Si and SiO₂, and missed our mark. Three of those, all by halogens or their atoms, had a stage for which no path to a stable product was found, and the other five were off by 0.8 eV on average (about 80%). These checks, and any counts of repeated searches, are from calculations in our DFT code, another code. The quickest 26 of 28 steps that were searched afresh in both codes had the same sort of outcome, though in one a search found only a part of the path. Their r²SCAN+rVV10 barriers and other energies differed by a mean 0.018 eV (under 2%), and by at most 0.05 eV but for two reaction energies (0.13 and 0.28 eV), whose searches probably found different products. The other 2 weren't compared. RPBE has no dispersion term, so can put a state that dispersion binds, as it does a large adsorbed molecule, far too high. The methods' agreement is therefore also counted without it. A value “on a cluster” is a hybrid's on the slab, corrected to the named method on a cluster that is cut from it, and so isn't independent of that hybrid's."}, {"for": ["to *SiF (a dimer bond)"], "about": "Plane-wave PAW DFT on slabs in VASP 6.6.1, with no zero-point terms. A learned potential proposed the structures, r²SCAN+rVV10 converged them, and any other method is a single point on those. For five abstractions of H from silanes and germane by H or Br atoms in the gas, whose measured activation energies are 0.03 to 0.22 eV, r²SCAN+rVV10 and HSE06-D3(BJ) gave no barrier, and CCSD(T) on r²SCAN+rVV10's paths was 67% too low, so all missed our mark. The highest step of one atom's removal didn't predict the measured activation energies of eight whole etches of Si and SiO₂, and missed our mark. Three of those, all by halogens or their atoms, had a stage for which no path to a stable product was found, and the other five were off by 0.8 eV on average (about 80%). These checks, and any counts of repeated searches, are from calculations in our DFT code, another code. The quickest 26 of 28 steps that were searched afresh in both codes had the same sort of outcome, though in one a search found only a part of the path. Their r²SCAN+rVV10 barriers and other energies differed by a mean 0.018 eV (under 2%), and by at most 0.05 eV but for two reaction energies (0.13 and 0.28 eV), whose searches probably found different products. The other 2 weren't compared. RPBE has no dispersion term, so can put a state that dispersion binds, as it does a large adsorbed molecule, far too high. The methods' agreement is therefore also counted without it."}], "members": [{"member": "to *Ge (a back bond)", "note": "Its own record lists a doubt. A search for the etchant's first reaction there has a record of its own. It's to the lowest product found. The path's own is -1.11 eV in r²SCAN+rVV10.", "r²SCAN+rVV10": -1.25, "HSE06-D3(BJ)": -1.05, "rev-vdW-DF2": -1.36, "RPBE": -1.03}, {"member": "to *Si (a back bond)", "note": "Its own record lists a doubt. A search for the etchant's first reaction there has a record of its own. It's to the lowest product found. The path's own is -1.05 eV in r²SCAN+rVV10.", "r²SCAN+rVV10": -1.19, "HSE06-D3(BJ)": -1.02, "rev-vdW-DF2": -1.32, "RPBE": -1.0}, {"member": "to *SiF (a dimer bond)", "note": "Its own record lists a doubt. It's to the lowest product found.", "r²SCAN+rVV10": -1.48, "HSE06-D3(BJ)": -1.37, "rev-vdW-DF2": -1.5, "RPBE": -1.11}], "agreement": {"margin": 0.03, "all methods but RPBE": {"on_each_member's_sign": {"agree": 3, "disagree": 0}, "on_each_pair's_order": {"agree": 2, "disagree": 0, "too_close_to_tell": 1}}, "all methods": {"on_each_member's_sign": {"agree": 3, "disagree": 0}, "on_each_pair's_order": {"agree": 2, "disagree": 0, "too_close_to_tell": 1}}, "HSE06-D3(BJ) against r²SCAN+rVV10": {"on_each_member's_sign": {"agree": 3, "disagree": 0}, "on_each_pair's_order": {"agree": 2, "disagree": 0, "too_close_to_tell": 1}, "mean_difference": 0.16, "mean_absolute_difference_as_percent_of_the_mean_size": 12.2, "mean_absolute_difference_in_changes_between_members_as_percent_of_their_mean_size": 31.0}, "rev-vdW-DF2 against r²SCAN+rVV10": {"on_each_member's_sign": {"agree": 3, "disagree": 0}, "on_each_pair's_order": {"agree": 3, "disagree": 0}, "mean_difference": -0.0867, "mean_absolute_difference_as_percent_of_the_mean_size": 6.6, "mean_absolute_difference_in_changes_between_members_as_percent_of_their_mean_size": 37.9}, "RPBE against r²SCAN+rVV10": {"on_each_member's_sign": {"agree": 3, "disagree": 0}, "on_each_pair's_order": {"agree": 2, "disagree": 0, "too_close_to_tell": 1}, "mean_difference": 0.26, "mean_absolute_difference_as_percent_of_the_mean_size": 19.9, "mean_absolute_difference_in_changes_between_members_as_percent_of_their_mean_size": 62.1}}}]}